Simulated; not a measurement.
{"formula": "Mn2Rh2O7", "space_group": "Fd-3m", "property": "electric field gradients and quadrupole couplings", "method": {"name": "r²SCAN+U (U = 1.7 eV on Mn)", "program": "dft", "known_error": "In our tests on 74 crystals, none a known magnet or with a U, 83 quadrupole couplings lay typically 10% from the measured ones, but small ones can be far off, and in four salts with nearly degenerate d orbitals Fe's Mössbauer splittings were mostly 1.6 to 3 times too large."}, "notes": ["The gradients are for atoms at rest. Vzz is the tensor's principal value of largest size. A coupling is the size of eQVzz/h, for the isotope's tabulated quadrupole moment Q (Stone, IAEA, INDC(NDS)-0833, 2021). A site's number counts its element's sites in the structure's order.", "The gradients are those of the magnetic state, whose order, uneven filling of the orbitals or slight distortion can give a site a gradient or an asymmetry that the structure's symmetry forbids. Where it makes a site's atoms differ, the largest is given. An NQR line leaves out the hyperfine field of that order, which would split it.", "The remaining notes are on the crystal's structure and ground state.", "r²SCAN+U can choose the wrong magnetic order, or give one to a crystal that really has none."], "caution": "Some of these results are doubtful; see the notes after them.", "structure": {"origin_choice": 2, "cell": {"a": 9.756}, "sites": [["Mn", "16c", 0, 0, 0], ["Rh", "16d", 0.5, 0.5, 0.5], ["O", "8a", 0.125, 0.125, 0.125], ["O", "48f", 0.4092, 0.125, 0.125]], "relaxed_in": "r²SCAN+U (U = 1.7 eV on Mn)", "starting_structure": "a calculated one from the Alexandria database"}, "values": {"sites": {"Mn": {"Vzz_1e21_V_per_m2": -1.43, "asymmetry": 0.0, "Vzz_axis": "along ⟨111⟩ (towards a neighbouring O)", "isotope": "55Mn", "quadrupole_coupling_size_MHz": 11.4, "highest_NQR_line_MHz": 3.42}, "Rh": {"Vzz_1e21_V_per_m2": -3.69, "asymmetry": 0.0}, "O1": {"Vzz_1e21_V_per_m2": 0.0}, "O2": {"Vzz_1e21_V_per_m2": 5.23, "asymmetry": 0.36, "isotope": "17O", "quadrupole_coupling_size_MHz": 3.24, "highest_NQR_line_MHz": 0.948}}}, "ground_state": {"method": "r²SCAN+U", "program": "dft", "energy_above_hull_meV_per_atom": 152, "magnetic_order": "ferrimagnetic"}, "notes_on_the_results": {"notes": ["Among the atoms of Mn, Vzz lies along 4 different directions.", "By Löwdin's projections, Mn's d orbitals hold 5.06 electrons, and dxy + dx²−y² − (dxz + dyz)/2 − dz² is +0.11, with z along the axis of Vzz. These counts move charge from anions to cations, so they compare only between sites with like neighbours, and to about 0.03 electron. A positive imbalance makes Vzz more positive, but uneven p orbitals, which aren't counted, often outweigh it.", "At Rh and O2, a coarser mesh of k-points may change the gradient by up to a quarter, or by 0.04 × 10²¹ V/m² where it is small.", "The remaining notes are on the crystal's structure and ground state.", "The electrons with a U may settle in several states, and this is the lowest that a search found in this cell.", "The crystal comes out as a metal with its U, which suits insulators: a U favours moments, and an order of charges or orbitals that would open a gap can be missed.", "The ground state leaves out spin–orbit coupling, which is strong on Rh, and can change or remove the moments, and with them the order and any gap."]}, "run_times": {"this_property": ["r²SCAN+U single point with electric field gradients, 2 runs (22 atoms, spin-polarised): 21 s (7×7×7 k-mesh) and 33 s (9×9×9 k-mesh) on 16 vCPUs (AMD EPYC).", "r²SCAN+U single point (22 atoms, 7×7×7 k-mesh, spin-polarised): 25 s on 16 vCPUs (AMD EPYC).", "Together these used 21 vCPU-minutes."]}}